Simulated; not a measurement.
{"formula": "Ba2CuZn2P3", "space_group": "P6_3/mmc", "property": "infrared spectrum", "method": {"name": "r²SCAN, from the harmonic vibrations at Γ and the Born charges", "program": "dft", "known_error": "In our tests of r²SCAN on 200 measured infrared and Raman lines of 41 crystals, half of the frequencies were within 1.6% and nine in ten within 7%, soft ones worst, but no intensity was compared with a measurement."}, "notes": ["By symmetry, the optical modes are 3A1g + 3E1g + 5E2g, seen in Raman spectra alone; 4A2u + 4E1u, seen in infrared spectra alone; and 5B1g + 3B2u + 3E2u, seen in neither.", "Only a few kinds of bond are examined in naming a mode's motion, so it may also stretch others.", "The lines are at their harmonic, transverse frequencies. Stability away from Γ wasn't calculated. Intensities are areas, averaged over directions and for a mole of the formula as it's written. A relative one has the largest as 100, and is null where symmetry forbids the line. Brackets give the direction of the field that is absorbed. Only the main shares of the kinetic energy are given."], "caution": "Some of these results are doubtful; see the notes after them.", "values": {"infrared_active_lines": 8, "strongest_line_cm-1": null}, "structure": {"cell": {"a": 4.163, "c": 24.064}, "sites": [["Ba", "4e", 0, 0, 0.1541], ["Cu", "2c", "1/3", "2/3", 0.25], ["Zn", "4f", "1/3", "2/3", 0.5383], ["P", "2d", "1/3", "2/3", 0.75], ["P", "4f", "1/3", "2/3", 0.0654]], "relaxed_in": "r²SCAN", "starting_structure": "a calculated one, made by putting other elements into a structure from the Materials Project or the Crystallography Open Database and relaxing it with the learned potential PET-OMat"}, "ground_state": {"method": "r²SCAN", "program": "dft", "energy_above_hull_meV_per_atom": 27, "magnetic_order": "none"}, "notes_on_the_results": {"notes": ["In r²SCAN the gap is only 0.10 eV, under the 0.3 eV that we ask of an infrared spectrum. So the spectrum's numbers are only as calculated, and none but the number of lines counts as a value.", "The Born charges, as means over directions and each element's atoms, are 2.96 for Ba, 0.18 for Cu, 1.75 for Zn and −3.20 for P. A line's dipole needn't follow from the mean Born charges, since their principal values run from 2.41 to 4.06 for Ba, from −0.81 to 0.67 for Cu and from 1.28 to 1.98 for Zn.", "The remaining notes are on the crystal's structure and ground state.", "In r²SCAN, a gap as narrow as this crystal's is often half the real one, or less."]}, "run_times": {"this_property": ["r²SCAN DFPT Γ-point phonons, permittivity and Born charges with their ground state (16 atoms, 162 k-points, 392-point k-mesh for the density and further k-points of its own for the field's response): 2.9 min on 16 vCPUs (AMD EPYC)."]}}